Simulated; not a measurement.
{"formula": "Na2LiCrH6", "space_group": "Fm-3m", "property": "effective masses", "method": {"name": "r²SCAN without spin–orbit coupling or phonons, as the bare bands' conductivity masses, averaged over each edge's carriers at 300 K", "program": "The DFT code and BoltzTraP2 26.3.1", "known_error": "We have no test on magnets or on bands as narrow as its holes', whose masses depend strongly on the functional, and whose real carriers often hop as small polarons."}, "notes": ["The distance to the next band is the least at one k-point, among the states within 0.1 eV of the edge.", "The masses are averaged over magnetic domains.", "The moments are held in their order, which a real crystal may have lost at 300 K. Another order, even of nearly the same energy, can halve or double a heavy mass.", "Values are capped at 50 mₑ. A heavier mass is only rough, and the interpolation's noise can make it far too light.", "The magnetic cell is 4 times as large as the crystal's primitive cell. That folds the bands, so the next band can be the same one, brought from another wavevector.", "The remaining notes are on the crystal's structure and ground state.", "r²SCAN can choose the wrong magnetic order, or give one to a crystal that really has none."], "caution": "Some of these results are doubtful; see the notes after them.", "values": {"electron_mass_mₑ": 2.4, "electron_density_of_states_mass_mₑ": 3.8, "effective_density_of_conduction_states_at_300_K_per_cm3": 1.8e+20, "distance_to_the_next_conduction_band_of_its_spin_eV": 0.0, "hole_mass_mₑ": "over 50", "hole_density_of_states_mass_mₑ": 43, "effective_density_of_valence_states_at_300_K_per_cm3": 7.1e+21, "distance_to_the_next_valence_band_of_its_spin_eV": 0.0}, "structure": {"cell": {"a": 7.31}, "sites": [["Na", "8c", 0.25, 0.25, 0.25], ["Li", "4a", 0, 0, 0], ["Cr", "4b", 0.5, 0.5, 0.5], ["H", "24e", 0.265, 0, 0]], "relaxed_in": "r²SCAN", "starting_structure": "a calculated one from the Alexandria database"}, "ground_state": {"method": "r²SCAN", "program": "dft", "energy_above_hull_meV_per_atom": 0, "magnetic_order": "antiferromagnetic"}, "notes_on_the_results": {"notes": ["Two bands of one spin meet at the conduction bottom, to within 5 meV.", "Holes: 72 mₑ in all directions. Their density-of-states mass, with all bands and valleys, is 43.0 mₑ. Two bands of one spin meet at the edge, to within 5 meV.", "HSE06 puts a band edge in another valley, so the masses may differ from these.", "The remaining notes are on the crystal's structure and ground state.", "Without a U, the gap in r²SCAN of a compound with moments on an open d shell can be several times too narrow."]}, "run_times": {"this_property": ["r²SCAN single point with band energies, 5 runs (40 atoms, 128 k-points, spin-polarised): from 11 s (bands at 20 k-points) to 53 s (bands at 320 k-points) on 16 vCPUs (AMD EPYC), summing to 2.8 min.", "BoltzTraP2, band interpolation and Boltzmann transport (40 atoms, 32 bands, 239 irreducible k-points): 10 s on 4 vCPUs (Intel Xeon).", "Together these used 46 vCPU-minutes."]}}